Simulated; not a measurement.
{"formula": "Cu2InAlTe4", "space_group": "I-42m", "property": "second-order optical susceptibility", "method": {"name": "r²SCAN perturbation theory to third order, for the electrons at low frequency with the ions held, on the structure from r²SCAN+rVV10", "program": "The DFT code, with our own scripts for the figures over directions", "known_error": "The error of these figures isn't known, since our tests against measurement counted no such run."}, "notes": ["The response has local fields but no excitons, and keeps r²SCAN's own gap, which is about 0.7 eV on its k-mesh, though a mesh can miss the band edges.", "Copper's filled 3d levels lie too high in r²SCAN, which often makes the gap far too narrow, so the electrons' response may be several times too large.", "A direction in square brackets is a lattice vector's.", "The values leave out spin–orbit coupling.", "The remaining notes are on the crystal's structure and ground state.", "r²SCAN+rVV10 puts Cu's and Ag's filled d levels too high, so such a compound's gap is typically 0.6 to 1.1 eV too narrow, and can close.", "With spin–orbit coupling a gap in r²SCAN+rVV10 is usually too narrow, so it needn't be nearer the real one than the gap without."], "caution": "Some of these results are doubtful; see the notes after them.", "structure": {"cell": {"a": 6.1, "c": 12.197}, "sites": [["Cu", "4d", 0, 0.5, 0.25], ["In", "2a", 0, 0, 0], ["Al", "2b", 0, 0, 0.5], ["Te", "8i", 0.2372, 0.2372, 0.3638]], "relaxed_in": "r²SCAN+rVV10", "starting_structure": "a calculated one from the Alexandria database"}, "values": {"powder_d_pm_per_V": null, "largest_d_with_pump_and_harmonic_polarised_alike_pm_per_V": null}, "ground_state": {"method": "r²SCAN+rVV10", "program": "dft", "energy_above_hull_meV_per_atom": 3, "magnetic_order": "none"}, "notes_on_the_results": {"notes": ["This run failed a check, so its figures are only in these notes, as calculated, and aren't given as values. In r²SCAN+rVV10 the least direct gap is only 0.66 eV, under our limit of 0.7 eV, below which a response of third order depends strongly on the gap, and may not be converged.", "d = χ⁽²⁾/2 in pm/V, with x, y and z along a, b and c: d₁₄ = −134, and symmetry gives the rest.", "Kurtz and Perry's root mean square over orientations, as for a powder, is 113 pm/V. With the pump and its harmonic polarised alike, d reaches 155 pm/V, along [221].", "The electrons' refractive index at low frequency is 3.126 for light polarised across c and 3.193 along it. Miller's ratio, the powder's d over the cube of the mean susceptibility of 8.91, is 0.160 pm/V. The run bounds its own numerical error at 0.06 pm/V in an entry of d."]}, "run_times": {"this_property": ["r²SCAN DFPT Raman tensors and χ⁽²⁾ with their ground state (8 atoms, 4×4×4 k-mesh, 7×7×7 k-mesh for the density and further k-points of its own for the field's response): 11 min on 16 vCPUs (AMD EPYC)."]}}